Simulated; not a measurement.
{"formula": "Sc2CoSn2", "space_group": "Ibam", "property": "plasma frequency and Fermi velocity", "method": {"name": "r²SCAN", "program": "The DFT code and BoltzTraP2 26.3.1", "known_error": "In our tests on 28 metals, its plasma frequencies missed the measured ones by 13% in the median and were mostly too high, most of all in the magnets Fe and FeSn, at 1.7 and 2.6 times the measured."}, "notes": ["BoltzTraP2 interpolated the bands from 3032 irreducible k-points. The sums over the Fermi surface are at 300 K, without spin–orbit coupling, averaged over magnetic domains. The plasma frequency is Drude's, unscreened. All electrons are taken to have one mean free path λ, which isn't calculated. Correlations that make electrons heavier are left out.", "These are the figures of the magnetic order that is given, and can change much with that order.", "The remaining notes are on the crystal's structure and ground state.", "r²SCAN puts the magnetic metals Cr, Fe and Co too low in energy beside many of their compounds, so one that has been made can seem unstable, most of all where that element is among its competing phases.", "r²SCAN can give a metal moments that are too large, or that the real one lacks, and can choose the wrong order."], "caution": "The crystal's structure or ground state is in some doubt; see the notes after the results.", "structure": {"cell": {"a": 5.957, "b": 12.012, "c": 5.924}, "sites": [["Sc", "8j", 0.2045, 0.1555, 0], ["Co", "4a", 0, 0, 0.25], ["Sn", "8j", 0.1983, 0.4063, 0]], "relaxed_in": "r²SCAN", "starting_structure": "a calculated one from the Alexandria database"}, "values": {"plasma_frequency_eV": 1.95, "rms_fermi_velocity_1e5_m_per_s": 2.52, "resistivity_times_mean_free_path_1e-16_ohm_m2": 35.2, "lowest_plasma_frequency_eV": 1.61, "highest_plasma_frequency_eV": 2.1, "resistivity_times_mean_free_path_along_best_axis_1e-16_ohm_m2": 30.9, "resistivity_times_mean_free_path_along_worst_axis_1e-16_ohm_m2": 48.0}, "ground_state": {"method": "r²SCAN", "program": "dft", "energy_above_hull_meV_per_atom": 90, "magnetic_order": "antiferromagnetic"}, "notes_on_the_results": {"notes": ["The plasma frequency is 2.10 eV along a, 2.09 along c and 1.61 along b, with a root mean square of 1.95. On their own k-mesh, these sums have 0.48 states per eV and atom at the Fermi level.", "The resistivity times λ is 30.9 × 10⁻¹⁶ Ω m² along a, 31.1 along c and 48.0 along b, with a harmonic mean of 35.2.", "The remaining notes are on the crystal's structure and ground state.", "Another structure of this formula, one built by analogy with a form of Sc₂CoSi₂, in space group C2/m, lies 30 meV per atom below the crystal."]}, "run_times": {"this_property": ["r²SCAN single point with band energies, 17 runs (20 atoms, 240 k-points, spin-polarised): from 79 s (bands at 433 k-points) to 7.2 min (bands at 404 k-points) on 16 vCPUs, summing to 49 min.", "BoltzTraP2, band interpolation and Boltzmann transport, 5 runs (20 atoms, 16 bands): from 4 s (57 irreducible k-points) to 51 s (3,032 irreducible k-points) on 4 vCPUs (AMD EPYC), summing to 74 s.", "Together these used 13 vCPU-hours."]}}